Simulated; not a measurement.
{"material": "amorphous SiO₂/largely crystalline HfO₂ with an oxide layer of 50% P and 50% Tc", "family": "dipole layers between amorphous silica and largely crystalline hafnia", "design": {"dopant": "P", "codopant": "Tc", "share": 50}, "added_cations_1e14_per_cm2": {"P": 3.63, "Tc": 3.63}, "method": "Learned potentials made this structure. NEP89 quenched the two films, and PET-MAD relaxed them, and then, with every mass set to 25 u, melted the middle of the stack at 5000 K, held it at 3200 K for 4.5 ps, cooled it to 1400 K in 9 ps and then to 100 K, and relaxed it. r²SCAN at 500 eV (PAW, Γ point, dipole correction) then relaxed it for up to 12 steps, towards 0.12 eV/Å. Atoms tagged 0 stayed where the potentials put them, and those tagged 2 moved as one body. The undoped stacks' and crystalline oxides' values were calculated beforehand in the DFT code, with the same PAW files. A threshold shift is the vacuum step of a blank, which is the same stack with a layer of HfO₂, less this stack's. In trials with P alone, no chain of bonds joined the silica to the hafnia in 3 of 16 cells. The shift of such a cell is that of two separate faces with the oxide between them, and not of a bonded gate stack. In trials with Tc alone, no chain of bonds joined the silica to the hafnia in 8 of 11 cells. The shift of such a cell is that of two separate faces with the oxide between them, and not of a bonded gate stack.", "check_against_measurements": "This method missed its check: for six elements, differences between mean shifts were 0.32 V off, where 0.25 was allowed and predicting no change gives 0.44. That supports a large change's direction, and not its size. The other quantities are unchecked. No measured shift was compared for P. No measured shift was compared for Tc.", "limits": "There is no silicon channel, gate metal or fixed charge, and the layer was put at the interface by hand. The potentials have no explicit long-range electrostatics. PET-MAD's energies favour large dipoles more than r²SCAN's do, so it probably exaggerates differences between layers. The slab's free faces can set its gap. The melt's height is fixed by an assumed volume for each oxide, which the added thickness mostly repeats.", "note": "This is one small glass. Its step scatters from glass to glass by 0.6 to 1.2 V, depending on the layer, so only the mean of many is a prediction. A state's shares are as the DFT code divides it among the atoms, and another division would give other shares.", "zero_of_the_shifts": "The blank only adds HfO₂ to HfO₂, which should shift nothing, yet its vacuum step lies 0.26 ± 0.05 V from that of the stack with no layer, for an unknown cause. So the zero of these shifts is unsure by about that much, and those from the blank were mostly more negative than the measured ones.", "r2SCAN": {"vacuum_step_hafnia_less_silica_eV": -0.852, "slab_gap_eV": 0.273, "highest_filled_state_shares": {"O": 0.95, "Si": 0.0, "Hf": 0.05, "Tc": 0.0, "P": 0.0}, "lowest_empty_state_shares": {"O": 0.52, "Si": 0.0, "Hf": 0.01, "Tc": 0.47, "P": 0.01}, "threshold_shift_V": -1.093, "largest_force_left_eV_per_angstrom": 2.432, "dopants": {"P": {"effective_coordination_number": 3.85, "oxygen_bond_angstrom": 1.533, "share_of_its_oxygens_on_Si": 0.0, "share_of_its_oxygens_on_Hf": 0.62}, "Tc": {"effective_coordination_number": 4.04, "oxygen_bond_angstrom": 1.761, "share_of_its_oxygens_on_Si": 0.17, "share_of_its_oxygens_on_Hf": 0.17}}, "Si_O_Si_bridges": 46, "oxygens_on_one_Si": 4, "O_O_bonds": 0}, "structure_from_the_learned_potentials": {"cell_angstrom": [10.5, 10.5, 31.0], "elements": "O O O O O Si Si O Si Si Si Si O O O O O O Si O O O Si O Si Si O Si Si O O O O O O Si O O O O Si O O O O Si Si Si O O O Si Si Si O O O O O O O Si O O O Si O O Si Si O O Hf Hf O Hf Hf O Hf O O O O O Hf O O O O Hf O O Hf Hf Hf Hf Hf O Hf O O Hf Hf O O O O O O O O Hf O O Hf O Hf O O O O O Hf O O Hf O O O O O Hf O O O O Hf O Hf O O O Hf O O O O Tc O O O O P O Tc O P O O O O O O P P O O O O O O O O Tc O Tc", "tags": "11100010101011010011110001001100010111001110101101010011110111000111000021212112221112111112212111112221211122222222222121111112212221112112122211111111111111111111111111111111", "positions_angstrom": [[7.458, 0.682, 9.674], [1.034, 7.941, 9.33], [9.656, 8.722, 12.851], [3.056, 2.138, 5.13], [9.836, 2.84, 7.422], [6.588, 8.017, 8.379], [9.121, 7.237, 13.37], [6.633, 6.939, 7.175], [2.63, 8.218, 9.102], [5.746, 5.693, 6.687], [5.82, 3.553, 11.158], [9.728, 3.36, 5.868], [9.361, 9.5, 10.278], [7.461, 8.383, 17.606], [7.892, 8.933, 8.224], [2.641, 0.246, 10.945], [4.562, 0.267, 6.297], [6.863, 2.815, 7.362], [7.658, 6.304, 10.797], [1.903, 2.665, 11.491], [6.619, 2.264, 11.756], [6.709, 7.256, 9.837], [1.737, 2.535, 5.963], [1.404, 1.349, 7.039], [3.181, 6.99, 6.542], [0.282, 6.5, 9.713], [0.522, 5.616, 8.371], [4.098, 9.515, 7.163], [9.401, 9.973, 11.844], [3.992, 9.153, 12.731], [2.936, 9.624, 8.315], [5.341, 8.984, 8.052], [10.031, 4.957, 5.993], [0.099, 0.594, 11.866], [1.696, 6.51, 6.141], [1.331, 1.227, 10.978], [3.564, 8.378, 10.409], [3.296, 9.285, 15.209], [3.284, 7.019, 8.177], [5.412, 4.876, 8.048], [3.907, 9.746, 11.236], [0.669, 1.544, 9.514], [6.808, 4.866, 10.974], [1.871, 3.975, 6.732], [4.408, 3.74, 11.985], [6.883, 3.196, 5.768], [1.343, 6.146, 12.616], [2.889, 3.417, 12.551], [3.531, 8.483, 6.041], [2.193, 4.817, 12.989], [0.426, 2.668, 5.007], [2.747, 8.867, 13.727], [5.512, 3.273, 8.162], [0.095, 1.511, 7.995], [9.179, 6.328, 10.085], [7.909, 6.84, 12.315], [1.197, 6.077, 10.99], [10.329, 6.145, 13.17], [6.562, 4.777, 5.638], [5.342, 10.488, 11.022], [7.901, 0.059, 12.158], [8.55, 10.148, 9.027], [9.449, 0.382, 7.897], [4.343, 6.039, 5.962], [8.344, 2.953, 5.16], [6.79, 0.748, 11.175], [5.392, 2.948, 9.707], [6.385, 10.142, 16.203], [0.892, 5.282, 6.833], [4.426, 1.811, 5.92], [4.299, 2.592, 7.344], [5.72, 2.302, 5.072], [7.401, 1.795, 25.563], [0.153, 0.783, 21.697], [2.148, 0.652, 25.982], [0.709, 6.61, 18.507], [3.9, 1.802, 25.562], [6.483, 6.055, 18.157], [5.392, 4.549, 19.013], [2.145, 5.906, 25.99], [0.397, 3.055, 23.984], [9.148, 8.345, 25.931], [4.321, 8.771, 20.186], [0.799, 3.004, 18.206], [5.1, 10.437, 20.772], [5.652, 0.652, 25.985], [0.243, 8.383, 17.421], [5.392, 4.441, 22.428], [8.796, 4.56, 22.264], [5.775, 7.747, 19.342], [6.975, 6.892, 20.879], [0.395, 5.581, 24.175], [3.895, 7.056, 25.56], [0.78, 8.025, 21.836], [9.148, 9.713, 24.453], [3.968, 2.664, 21.892], [8.534, 5.579, 20.525], [6.988, 4.197, 20.283], [7.494, 2.989, 21.874], [4.86, 0.819, 14.513], [9.145, 5.904, 25.993], [0.397, 1.798, 25.563], [5.649, 9.716, 24.457], [5.847, 1.832, 21.594], [5.647, 5.908, 25.989], [1.569, 9.834, 22.24], [6.652, 3.078, 17.861], [5.894, 9.566, 22.398], [7.4, 0.33, 24.165], [5.647, 3.094, 25.937], [9.149, 3.09, 25.945], [2.147, 9.719, 24.454], [2.144, 8.347, 25.926], [0.397, 8.307, 23.973], [7.398, 7.052, 25.562], [0.397, 0.334, 24.167], [9.147, 4.462, 24.47], [7.407, 3.053, 23.984], [5.644, 8.348, 25.932], [2.522, 4.18, 22.349], [3.898, 8.308, 23.974], [0.937, 2.466, 20.638], [7.662, 8.573, 21.787], [8.922, 1.679, 21.795], [9.336, 9.658, 22.303], [3.746, 5.602, 21.719], [1.034, 4.943, 19.761], [7.402, 8.302, 23.975], [3.897, 5.58, 24.177], [0.23, 0.524, 17.2], [3.901, 0.334, 24.169], [5.648, 4.468, 24.467], [2.15, 3.093, 25.937], [10.48, 10.415, 19.846], [4.003, 3.8, 20.28], [9.412, 7.193, 21.47], [0.396, 7.054, 25.559], [4.548, 6.183, 19.922], [7.981, 6.559, 16.707], [9.146, 0.647, 25.983], [1.075, 7.973, 19.81], [7.4, 5.58, 24.176], [2.145, 4.466, 24.466], [3.9, 3.055, 23.98], [9.015, 3.16, 17.089], [2.283, 6.856, 22.113], [9.194, 6.268, 18.512], [6.73, 1.029, 17.467], [4.995, 8.591, 17.592], [10.346, 5.274, 16.416], [3.428, 0.944, 21.191], [8.779, 7.151, 14.942], [3.188, 5.239, 16.524], [2.9, 2.372, 13.817], [3.212, 0.75, 14.764], [2.8, 1.23, 16.311], [6.202, 8.648, 16.681], [0.095, 2.767, 15.058], [2.372, 9.998, 18.352], [2.341, 6.164, 17.441], [4.186, 4.456, 17.377], [8.15, 0.591, 18.153], [3.654, 5.839, 15.275], [0.412, 3.524, 19.672], [7.583, 3.348, 16.602], [9.418, 3.718, 19.769], [6.915, 9.384, 20.112], [2.018, 7.511, 13.25], [7.397, 4.683, 15.939], [1.948, 10.361, 13.63], [7.128, 2.073, 15.813], [5.408, 0.865, 18.583], [2.125, 4.042, 16.156], [0.719, 9.857, 18.3], [6.325, 7.575, 15.639], [0.358, 3.632, 16.447]]}, "structure_after_r2SCAN": {"cell_angstrom": [10.5, 10.5, 31.0], "elements": "O O O O O Si Si O Si Si Si Si O O O O O O Si O O O Si O Si Si O Si Si O O O O O O Si O O O O Si O O O O Si Si Si O O O Si Si Si O O O O O O O Si O O O Si O O Si Si O O Hf Hf O Hf Hf O Hf O O O O O Hf O O O O Hf O O Hf Hf Hf Hf Hf O Hf O O Hf Hf O O O O O O O O Hf O O Hf O Hf O O O O O Hf O O Hf O O O O O Hf O O O O Hf O Hf O O O Hf O O O O Tc O O O O P O Tc O P O O O O O O P P O O O O O O O O Tc O Tc", "tags": "11100010101011010011110001001100010111001110101101010011110111000111000021212112221112111112212111112221211122222222222121111112212221112112122211111111111111111111111111111111", "positions_angstrom": [[7.465, 0.712, 9.647], [1.022, 7.972, 9.283], [9.681, 8.802, 12.824], [3.056, 2.138, 5.13], [9.836, 2.84, 7.422], [6.588, 8.017, 8.379], [9.138, 7.318, 13.316], [6.633, 6.939, 7.175], [2.625, 8.224, 9.092], [5.746, 5.693, 6.687], [5.846, 3.592, 11.138], [9.728, 3.36, 5.868], [9.371, 9.536, 10.268], [7.194, 8.29, 17.27], [7.892, 8.933, 8.224], [2.609, 0.32, 10.903], [4.562, 0.267, 6.297], [6.863, 2.815, 7.362], [7.674, 6.331, 10.767], [1.9, 2.738, 11.446], [6.617, 2.29, 11.747], [6.695, 7.276, 9.842], [1.737, 2.535, 5.963], [1.404, 1.349, 7.039], [3.181, 6.99, 6.542], [0.28, 6.535, 9.678], [0.522, 5.616, 8.371], [4.098, 9.515, 7.163], [9.392, 10.042, 11.818], [3.947, 9.385, 12.725], [2.936, 9.624, 8.315], [5.341, 8.984, 8.052], [10.031, 4.957, 5.993], [0.071, 0.684, 11.849], [1.696, 6.51, 6.141], [1.304, 1.301, 10.952], [3.522, 8.419, 10.433], [3.213, 9.482, 15.164], [3.284, 7.019, 8.177], [5.412, 4.876, 8.048], [3.882, 9.833, 11.175], [0.642, 1.61, 9.508], [6.852, 4.884, 10.961], [1.871, 3.975, 6.732], [4.428, 3.823, 11.945], [6.883, 3.196, 5.768], [1.367, 6.232, 12.58], [2.907, 3.511, 12.455], [3.531, 8.483, 6.041], [2.194, 4.882, 12.927], [0.426, 2.668, 5.007], [2.691, 9.012, 13.67], [5.512, 3.273, 8.162], [0.095, 1.511, 7.995], [9.182, 6.366, 10.048], [7.941, 6.9, 12.266], [1.204, 6.16, 10.965], [10.367, 6.245, 13.16], [6.562, 4.777, 5.638], [5.325, 10.546, 10.945], [7.875, 0.082, 12.125], [8.544, 10.158, 9.013], [9.449, 0.382, 7.897], [4.343, 6.039, 5.962], [8.344, 2.953, 5.16], [6.78, 0.784, 11.132], [5.403, 2.96, 9.71], [6.122, 9.872, 15.726], [0.892, 5.282, 6.833], [4.426, 1.811, 5.92], [4.299, 2.592, 7.344], [5.72, 2.302, 5.072], [7.159, 1.758, 25.268], [-0.101, 0.796, 21.491], [1.906, 0.614, 25.687], [0.55, 6.685, 18.281], [3.659, 1.764, 25.268], [6.346, 5.956, 17.863], [5.18, 4.496, 18.746], [1.903, 5.868, 25.695], [0.156, 3.018, 23.689], [8.906, 8.307, 25.637], [4.068, 8.798, 19.666], [0.643, 3.034, 17.949], [4.821, 10.374, 20.546], [5.411, 0.614, 25.691], [0.182, 8.36, 17.092], [5.198, 4.353, 22.115], [8.53, 4.548, 21.948], [5.564, 7.731, 19.015], [6.742, 6.896, 20.568], [0.154, 5.543, 23.881], [3.654, 7.018, 25.265], [0.54, 8.014, 21.589], [8.907, 9.675, 24.159], [3.751, 2.639, 21.596], [8.291, 5.572, 20.258], [6.783, 4.14, 19.937], [7.205, 2.968, 21.6], [4.656, 1.087, 15.205], [8.904, 5.866, 25.698], [0.156, 1.76, 25.268], [5.408, 9.679, 24.162], [5.625, 1.76, 21.176], [5.406, 5.87, 25.695], [1.319, 9.805, 21.949], [6.365, 2.919, 17.387], [5.599, 9.45, 22.098], [7.159, 0.292, 23.87], [5.406, 3.056, 25.642], [8.907, 3.052, 25.651], [1.906, 9.681, 24.159], [1.903, 8.309, 25.631], [0.155, 8.269, 23.678], [7.157, 7.015, 25.267], [0.155, 0.296, 23.873], [8.906, 4.425, 24.176], [7.166, 3.015, 23.689], [5.402, 8.31, 25.637], [2.31, 4.164, 22.036], [3.657, 8.27, 23.679], [0.722, 2.487, 20.387], [7.429, 8.554, 21.501], [8.679, 1.706, 21.52], [9.087, 9.655, 22.009], [3.518, 5.58, 21.454], [0.9, 4.967, 19.506], [7.161, 8.264, 23.681], [3.655, 5.542, 23.882], [-0.265, 0.485, 17.034], [3.66, 0.296, 23.875], [5.406, 4.43, 24.173], [1.908, 3.055, 25.643], [10.197, 10.418, 19.624], [3.781, 3.745, 19.955], [9.181, 7.188, 21.164], [0.154, 7.017, 25.265], [4.4, 6.139, 19.645], [7.895, 6.429, 16.531], [8.905, 0.609, 25.689], [0.856, 8.097, 19.528], [7.158, 5.542, 23.881], [1.903, 4.428, 24.172], [3.658, 3.018, 23.686], [8.834, 3.054, 16.869], [2.067, 6.854, 21.76], [9.041, 6.341, 18.296], [6.247, 0.879, 16.795], [4.738, 8.319, 17.128], [10.079, 5.24, 16.262], [3.178, 0.909, 20.949], [8.743, 7.234, 14.862], [2.992, 5.282, 16.261], [2.958, 2.423, 13.718], [2.997, 0.912, 14.8], [2.033, 1.418, 16.11], [5.974, 8.372, 16.273], [-0.135, 2.781, 14.829], [2.084, 10.264, 18.071], [2.161, 6.177, 17.198], [3.939, 4.427, 17.085], [7.591, 0.419, 17.636], [3.511, 5.929, 15.053], [0.243, 3.566, 19.438], [7.449, 3.238, 16.287], [9.256, 3.776, 19.458], [6.658, 9.388, 19.81], [2.04, 7.622, 13.187], [7.332, 4.594, 15.648], [1.83, 10.48, 13.628], [7.094, 2.007, 15.404], [5.063, 0.743, 17.997], [1.886, 4.135, 15.811], [0.448, 9.867, 18.086], [6.193, 7.319, 15.248], [0.182, 3.625, 16.23]]}, "run_times": ["melt and quench of 2 cells with the learned potential PET-MAD, 64 runs (176 atoms): 3,109 to 8,227 s each on 4 vCPUs (AMD EPYC, Intel Xeon).", "r²SCAN relaxation, 126 runs (176 atoms): 161 to 2,006 s each on 16 vCPUs (AMD EPYC, Intel Xeon).", "HSE06 single point, 3 runs (176 atoms): 823 to 1,023 s each on 16 vCPUs (AMD EPYC)."]}